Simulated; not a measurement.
{"formula": "BaZr4(PO4)6", "space_group": "R-3", "property": "relaxed structure and formation energy", "method": {"name": "r²SCAN", "program": "dft", "known_error": "On oxides and halides in our tests, it missed measured formation enthalpies by 0.07 eV per atom and volumes by 1% on average. Its competing phases and elements may have used any of our builds. Put on one zero, their energies agreed within 0.13 meV per atom in nine of ten, but about one magnetic run in fifty ended in another state."}, "notes": ["The hull is built from a list of measured and predicted phases of these elements, in the same method. Most of those were relaxed by a learned potential and then loosely by DFT, which in a few left the potential's cell as it was.", "In our tests the cohesive energies of 22 transition metals missed by 0.4 eV per atom on average, and a compound carries its elements' errors in proportion.", "A label such as Zr1 counts that element's sites, in the structure's order.", "The formation energy is relative to bcc Ba, ω-Zr (lower in r²SCAN than its usual form), black P (measured enthalpies usually start from red P or else from white P, which lies higher) and O₂ molecules.", "Our list of phases has no other structure of this formula, so none was compared.", "The gap in r²SCAN is typically 20 to 30% too narrow, by our tests."], "values": {"formation_energy_eV_per_atom": -3.035, "energy_above_hull_meV_per_atom": 0, "cohesive_energy_eV_per_atom": 6.27, "band_gap_eV": 5.24, "gap_is_direct": false, "least_direct_gap_eV": 5.27, "density_g_per_cm3": 3.4, "volume_Å3_per_atom": 14.96, "magnetic_order": "none", "dimensions_of_bonding": 3, "is_polar": false, "nearest_neighbours_Å": {"P–O": 1.53, "Zr–O": 2.03, "Ba–O": 2.75}, "neighbours": {"Ba": "12 O (6 at 2.75 and 6 at 3.45 Å)", "Zr1 and Zr2": "6 O at 2.03 to 2.13 Å [ZrO₆ octahedron, angles 81 to 97°]", "P": "4 O (2 at 1.53 and 2 at 1.54 Å)", "O1 and O4": "1 P at 1.53 Å and 1 Zr at 2.03 to 2.05 Å (P–O–Zr 155°)", "O2": "1 P at 1.54 Å, 1 Zr at 2.13 Å (P–O–Zr 145°) and 1 Ba at 2.75 Å", "O3": "1 P at 1.54 Å, 1 Zr at 2.12 Å (P–O–Zr 142°) and 1 Ba at 3.45 Å"}, "shortest_distances_of_other_pairs_Å": {"Ba–Zr": 3.64, "Ba–P": 3.66}, "lowest_mixture_of_other_formulas": [{"formula": "Zr2O(PO4)2", "space_group": "Cmce", "share_of_atoms": 0.371, "formation_energy_eV_per_atom": -3.089, "structure_is_from": "the Materials Project"}, {"formula": "BaZr(PO4)2", "space_group": "C2/m", "share_of_atoms": 0.343, "formation_energy_eV_per_atom": -3.079, "structure_is_from": "the Materials Project"}, {"formula": "ZrP2O7", "space_group": "P2_1/c", "share_of_atoms": 0.286, "formation_energy_eV_per_atom": -2.859, "structure_is_by_analogy": true}], "energy_above_that_mixture_meV_per_atom": -15}, "measured": ["Measured at an unlisted temperature: a = 8.647 Å and c = 23.944 Å (Kristallografiya 49, 829, 2004; COD 1537338). The relaxed volume is 1.4% larger. In the measured cell, the relaxed fractional coordinates put every atom within 0.25 Å of its measured place. One Ba atom's 6 nearest O in the measured crystal lie at a mean of 2.56 Å, and in the relaxed one the same atoms lie at a mean of 2.75 Å. Either the calculation or the measurement may be at fault, since published coordinates are often much less sure than the cell.", "Measured: volume 14.77 Å³/atom (diffraction)."], "structure": {"cell": {"a": 8.673, "c": 24.121}, "sites": [["Ba", "3a", 0, 0, 0], ["Zr", "6c", 0, 0, 0.1509], ["Zr", "6c", 0, 0, 0.3522], ["P", "18f", 0.0049, 0.2885, 0.7483], ["O", "18f", -0.0201, 0.1818, 0.8013], ["O", "18f", -0.0047, 0.8129, 0.9073], ["O", "18f", 0.0733, 0.223, 0.7002], ["O", "18f", 0.0573, 0.2194, 0.3989]], "relaxed_in": "r²SCAN", "before_relaxation": {"source": "a measured one from the Crystallography Open Database", "space_group": "R-3", "cell": {"a": 8.647, "c": 23.944}, "sites": [["Ba", "3a", 0, 0, 0], ["Zr", "6c", 0, 0, 0.1515], ["Zr", "6c", 0, 0, 0.3516], ["P", "18f", 0.0076, 0.2926, 0.7473], ["O", "18f", 0.003, 0.189, 0.8027], ["O", "18f", 0.009, 0.826, 0.9148], ["O", "18f", 0.046, 0.211, 0.6961], ["O", "18f", 0.049, 0.211, 0.4085]]}}, "notes_on_the_results": {"notes": ["DFT reaches this structure both by itself and after a learned potential has taken the relaxation's first steps. No distortion of lower symmetry was looked for, except any that an order of spins or orbitals brings, so the crystal may be unstable against one.", "Through its 12 O, Ba shares faces with 2 Zr, edges with 6 P, and corners with 6 Zr. Through its 6 O, Zr1 shares a face with 1 Ba, and corners with 6 P. Through its 6 O, Zr2 shares corners with 3 Ba and 6 P. Through its 4 O, P shares an edge with 1 Ba, and corners with 4 Zr.", "The relaxed crystal is itself among the listed phases, one from the Materials Project, and the Materials Project or the COD lists a sample in its space group.", "No moments survive from a start with parallel spins.", "The band gap is indirect, from the zone-boundary point k = (0, 0.5, 1) to a point near k = (0, 0, 0.75). The least direct gap lies at a point near k = (0, 0.21, 0.58). Here k is in the reciprocal axes of the conventional cell."]}, "run_times": {"relaxation_and_ground_state": ["The learned potential PET-MAD, first guess at the structure, which DFT may not use (35 atoms): 24 s on 4 vCPUs (AMD EPYC).", "r²SCAN single point, 3 runs (35 atoms): from 10 s (25 k-points, spin-polarised) to 13 s (98 k-points) on 16 vCPUs (AMD EPYC), summing to 34 s.", "r²SCAN relaxation, 2 runs (35 atoms): 11 s (25 k-points, 5 steps) and 11 s (16 k-points, 7 steps) on 16 vCPUs (AMD EPYC).", "r²SCAN single point with band energies, 2 runs (35 atoms, 25 k-points): 15 s (bands at 36 k-points) and 19 s (bands at 58 k-points) on 16 vCPUs (AMD EPYC).", "Together these used 26 vCPU-minutes."]}}